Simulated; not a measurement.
{"formula": "KEuPSe4", "space_group": "P2_1/m", "property": "relaxed structure and ground state", "method": {"name": "vdW-DF3-opt2", "program": "VASP 6.6.1", "in_general": "The crystal is relaxed with density functional theory in VASP, a plane-wave PAW code, using vdW-DF3-opt2, a nonlocal van der Waals functional, with spin. DFT starts from a learned potential's guess (PET-MAD or PET-OMat) where that lies near the starting structure, and from the starting structure too where the guess goes far. A few collinear magnetic orders are tried wherever a moment survives, and the relaxation keeps the starting symmetry unless such an order lowers it. All this is at 0 K, for perfectly ordered crystals, without zero-point energy, spin–orbit coupling or a Hubbard U. VASP gives the energies, forces and stresses, and our own optimiser moves the atoms and the cell, with the stress corrected for the finite cutoff.", "caveats": ["The ground state's runs didn't search the filling of the open d or f shell, so a state of lower energy, perhaps with a gap, may have been missed."]}, "caution": "Some of these results are doubtful; see the notes after them.", "structure": {"cell": {"a": 6.77, "b": 6.859, "c": 8.911, "beta": 107.96}, "sites": [["K", "2e", 0.2309, 0.25, 0.4314], ["Eu", "2e", 0.2701, 0.25, 0.9503], ["P", "2e", 0.7011, 0.25, 0.8048], ["Se", "2e", 0.8825, 0.25, 0.0629], ["Se", "2e", 0.9028, 0.25, 0.6489], ["Se", "4f", 0.4878, 0.5086, 0.76]], "relaxed_in": "vdW-DF3-opt2", "starting_structure": "a measured one from the Crystallography Open Database", "before_relaxation": {"space_group": "P2_1/m", "cell": {"a": 6.847, "b": 6.952, "c": 9.044, "beta": 107.68}, "sites": [["K", "2e", 0.2265, 0.25, 0.4305], ["Eu", "2e", 0.2713, 0.25, 0.9525], ["P", "2e", 0.6985, 0.25, 0.8037], ["Se", "2e", 0.8702, 0.25, 0.0529], ["Se", "2e", 0.9007, 0.25, 0.655], ["Se", "4f", 0.4951, 0.5018, 0.7558]]}}, "values": {"volume_Å3_per_atom": 28.12, "density_g_per_cm3": 4.54, "formation_energy_eV_per_atom": -0.981, "band_gap_eV": 0.0, "magnetic_order": "ferromagnetic", "net_spin_moment_μB_per_formula_unit": 6.91, "largest_atomic_spin_moment_μB": 6.73}, "measured": ["Measured at 173 K: a = 6.847 Å, b = 6.952 Å, c = 9.044 Å and β = 107.68° (Aitken et al., Inorganic Chemistry, 2000; COD 4320829). The relaxed volume is 4.0% smaller. In the measured cell, the relaxed fractional coordinates put every atom within 0.11 Å of its measured place."], "notes_on_the_results": {"notes": ["Relaxed KEuPSe₄: space group P2_1/m, 14 atoms in the primitive cell, 28.12 Å³ per atom, 4.54 g/cm³", "Neighbours: K has 8 Se at 3.36 to 3.56 Å. Eu has 8 Se (6 at 3.05 to 3.12 and 2 at 3.57 Å) [1 more Se at 3.95 Å]. P has 4 Se (1 at 2.23, 2 at 2.24 and 1 at 2.25 Å). Se1 has 1 P at 2.25 Å, 3 Eu (1 at 3.08 and 2 at 3.57 Å) and 1 K at 3.40 Å. Se2 has 1 P at 2.23 Å, 1 Eu at 3.05 Å and 3 K (1 at 3.37 and 2 at 3.56 Å). Se3 has 1 P at 2.24 Å, 2 Eu at 3.08 and 3.12 Å and 2 K at 3.36 and 3.41 Å. The shortest Eu–P distance is 3.54 Å and K–P 3.83 Å.", "DFT ends in this structure both from the starting structure and from a learned potential's guess.", "Formation energy: −0.981 eV per atom, from bcc K (space group Im-3m), bcc Eu (space group Im-3m, antiferromagnetic in vdW-DF3-opt2), black P (space group Cmce; measured enthalpies usually start from red P or else from white P, which lies higher) and trigonal Se (space group P3_121).", "Magnetism: undecided, since the lowest states are too close to rank with confidence. One has opposed spins and no net moment, and the results here are for another, which is ferromagnetic, with a net moment of 6.91 μB per formula unit (μ₀M = 0.409 T). The pairs that Se bridges at over 140° are Eu–Se–Eu at 6.77 Å (148°) and 6.86 Å (147°). The moments within atomic spheres, whose radii are about 0.4 of each atom's shortest bond and so grow with it, are Eu 6.73 μB.", "No state is clearly lower than this one, of those found from ten collinear starts. On the structure relaxed from parallel spins, rougher runs with fewer k-points give the states these energies in meV per Eu, by the share of Eu–Eu pairs that are opposed: none at 4.53 Å, all at 5.28 Å, all at 6.77 Å, none at 6.86 Å and none at 8.45 Å, −1.1; none at 4.53 Å, all at 5.28 Å, all at 6.77 Å, none at 6.86 Å and all at 8.45 Å, −0.9; half at 4.53 Å, half at 5.28 Å, none at 6.77 Å, all at 6.86 Å and half at 8.45 Å, −0.6; parallel, 0; half at 4.53 Å, half at 5.28 Å, all at 6.77 Å, all at 6.86 Å and half at 8.45 Å, +0.7. With the full k-points, and relaxed only where that promised a gain, the best other state lies 0.9 meV per Eu lower. That is within these runs' error, and here parallel spins are shown. The list leaves out further states, from +0.5 up.", "Band gap (vdW-DF3-opt2): none, as the valence and conduction bands overlap, by at least 0.25 eV. The density of states at the Fermi level, averaged over about 0.1 eV, is 0.59 per eV per atom. Its spin polarisation is 76%, in favour of the majority spin. But vdW-DF3-opt2 puts europium's filled 4f states too high, which often closes a gap, and makes what is said of the two spins unreliable. The electrons here nearly fill whole bands, so the real crystal may well be a semiconductor."], "on_the_method": {"caveats": ["The density of states at the Fermi level, averaged over about 0.1 eV, is 0.59 per eV per atom. Its spin polarisation is 76%, in favour of the majority spin. But vdW-DF3-opt2 puts europium's filled 4f states too high, which often closes a gap, and makes what is said of the two spins unreliable."]}}, "run_times": {"this_calculation": ["VASP, vdW-DF3-opt2 single point, 11 runs (14 atoms, spin-polarised): from 98 s (18 k-points, light settings) to 9.6 min (120 k-points) on 16 vCPUs, summing to 54 min.", "VASP, vdW-DF3-opt2 single point, 9 runs (28 atoms, spin-polarised): from 6.5 min (36 k-points, light settings) to 36 min (72 k-points) on 32 vCPUs, summing to 1.7 h.", "The learned potential PET-OMat, finite-difference Hessian to precondition DFT's relaxation, 2 runs (14 atoms): 8 to 11 s each on 4 vCPUs.", "VASP, vdW-DF3-opt2 relaxation, 2 runs (14 atoms, spin-polarised): 16 min (24 k-points, 5 steps) and 68 min (54 k-points, 8 steps) on 16 vCPUs.", "VASP, vdW-DF3-opt2 single point with band energies (14 atoms, 144 k-points, bands at 126 k-points, spin-polarised): 25 min on 16 vCPUs (AMD EPYC).", "Together these used 98 vCPU-hours."]}}